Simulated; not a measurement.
{"formula": "La2CuGe3", "space_group": "Fmmm", "property": "electric field gradients and quadrupole couplings", "method": {"name": "r²SCAN", "program": "dft", "known_error": "In our tests on 74 crystals, 83 quadrupole couplings of various elements lay typically 10% from the measured ones, and within 25% four times in five, though small ones can be far off."}, "notes": ["The gradients are for atoms at rest. Vzz is the tensor's principal value of largest size. A coupling is the size of eQVzz/h, for the isotope's tabulated quadrupole moment Q (Stone, IAEA, INDC(NDS)-0833, 2021). A site's number counts its element's sites in the structure's order.", "At La1, La2, Ge1 and Ge2, a coarser mesh of k-points may change the gradient by up to a quarter, or by 0.04 × 10²¹ V/m² where it is small."], "caution": "Some of these results are doubtful; see the notes after them.", "values": {"sites": {"La1": {"Vzz_1e21_V_per_m2": -2.18, "asymmetry": 0.72, "isotope": "139La", "quadrupole_coupling_size_MHz": 10.8, "highest_NQR_line_MHz": 2.19}, "La2": {"Vzz_1e21_V_per_m2": -2.67, "asymmetry": 0.64, "isotope": "139La", "quadrupole_coupling_size_MHz": 13.3, "highest_NQR_line_MHz": 2.72}, "Cu": {"Vzz_1e21_V_per_m2": 1.13, "asymmetry": 0.29, "Vzz_axis": "along b", "isotope": "63Cu", "quadrupole_coupling_size_MHz": 6.03, "highest_NQR_line_MHz": 3.06}, "Ge1": {"Vzz_1e21_V_per_m2": 9.98, "asymmetry": 0.81, "isotope": "73Ge", "quadrupole_coupling_size_MHz": 47.3, "highest_NQR_line_MHz": 7.45}, "Ge2": {"Vzz_1e21_V_per_m2": 9.13, "asymmetry": 0.76, "isotope": "73Ge", "quadrupole_coupling_size_MHz": 43.3, "highest_NQR_line_MHz": 6.86}}}, "structure": {"cell": {"a": 8.42, "b": 8.845, "c": 14.564}, "sites": [["La", "8f", 0.25, 0.25, 0.25], ["La", "8h", 0, 0.2424, 0], ["Cu", "8i", 0, 0, 0.3335], ["Ge", "8i", 0, 0, 0.1713], ["Ge", "16n", 0.2398, 0, 0.4145]], "relaxed_in": "r²SCAN", "starting_structure": "a calculated one from the Alexandria database"}, "ground_state": {"method": "r²SCAN", "program": "dft", "energy_above_hull_meV_per_atom": 0, "magnetic_order": "none"}, "notes_on_the_results": {"notes": ["By Löwdin's projections, Cu's d orbitals hold 9.70 electrons, and dxy + dx²−y² − (dxz + dyz)/2 − dz² is −0.06, with z along the axis of Vzz. These counts move charge from anions to cations, so they compare only between sites with like neighbours, and to about 0.03 electron. A positive imbalance makes Vzz more positive, but uneven p orbitals, which aren't counted, often outweigh it.", "Where the asymmetry is near 1, Vzz's sign and axis say little."]}, "run_times": {"this_property": ["r²SCAN single point with electric field gradients, 2 runs (12 atoms): 14 s (360 k-points) and 27 s (720 k-points) on 16 vCPUs (AMD EPYC).", "r²SCAN single point (12 atoms, 360 k-points): 21 s on 16 vCPUs (AMD EPYC).", "Together these used 17 vCPU-minutes."]}}